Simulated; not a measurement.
{"material": "amorphous Hf₈₀Al₁₅Zr₅ oxynitride with 27% N", "family": "amorphous high-κ oxides", "design": {"base": "Hf", "second": "Zr", "second_percent": 5, "third": "Al", "third_percent": 15, "fourth": null, "fourth_percent": 0, "nitrogen": 27}, "nominal_atomic_percent": {"Al": 5.56, "Hf": 29.67, "N": 16.99, "O": 45.92, "Zr": 1.85}, "method": "One cell of this glass, which learned potentials quenched from the melt and DFT then relaxed. One cell's values scatter about the glass's. Springs kept the hot anions from pairing. So fast a quench leaves more disorder than a real glass has, and the composition may really crystallise or unmix. VASP then calculated the cells in r²SCAN+rVV10 at one k-point, without spin. A cell counts as relaxed if no force is over 0.15 eV/Å. A learned potential proposes how the ions follow a strain or a field, and directions in which it slides are pinned. That can leave one cell's modulus a fifth too high. The moduli are Voigt's averages, an upper bound. Neighbours are counted within 1.32 times the cation's usual distance to its three nearest anions, and their means are over the cations. The mean bond length averages each kind of bond's median. The formation energy is from the elements' crystals and molecules, whose runs had their own cutoff and k-meshes, with no correction. The electrons' responses are plain r²SCAN's. The spectrum is of independent electrons on a finer mesh, with the empty bands raised by HSE06's shift. Tauc's line is fitted where α is 30,000 to 200,000 per cm, and no gap is given where it ends well below the cells' lowest transitions. The index is at 633 nm, from ε∞ in a finite field, with that spectrum's dispersion.", "check_against_measurements": {"summary": "Against measurements on dense films and bulk glasses of oxides and oxynitrides, this method's mean error, and its root-mean-square error in a change, were: density 1% low and 5% (45 cases); Young's modulus 18% low and 21% (29 cases); index 1% high and 3% (34 cases); dielectric constant κ 3% low and 37% (76 cases); Tauc gap 13% low and 23% (31 cases, and 1 with no value). Over amorphous materials of all sorts, they were 1% high and 2% for 50 bond lengths, and 1% high and 13% for 53 coordination numbers. No formation energy or thermal conductivity was compared.", "properties": {"density": {"bar": "met", "least_change_taken_as_resolved": "12%"}, "Young's modulus": {"bar": "missed, with an error in a change of 21% (23% among films), against a bar of 11% and 64% for predicting no change", "least_change_taken_as_resolved": "26%"}, "refractive index": {"bar": "missed, with an error in a change of 4.1% among films, against a bar of 3.5% and 19% for predicting no change", "least_change_taken_as_resolved": "7%"}, "dielectric constant κ": {"bar": "missed, with an error in a change of 37% (45% among films), against a bar of 15% and 90% for predicting no change", "least_change_taken_as_resolved": "57%"}, "Tauc gap": {"bar": "missed, with an error in a change of 23%, against a bar of 9% and 39% for predicting no change", "least_change_taken_as_resolved": "26%"}, "mean bond length": {"bar": "missed, with an error in a change of 2.7% among films, against a bar of 2% and 22% for predicting no change", "least_change_taken_as_resolved": "4%"}, "mean coordination number": {"bar": "missed, with an error in a change of 13% (15% among films), against a bar of 10% and 69% for predicting no change", "least_change_taken_as_resolved": "17%"}}}, "atoms_in_the_cell": {"Al": 6, "Hf": 29, "N": 16, "O": 45, "Zr": 1}, "density_g_per_cm3": 9.009, "youngs_modulus_gpa": 153.738, "mean_coordination": 5.889, "mean_bond_length_angstrom": 2.088, "formation_energy_ev_per_atom": -3.066, "bulk_modulus_gpa": 139.172, "shear_modulus_gpa": 58.416, "failures": [], "structure_from_the_learned_potential": {"cubic_cell_side_angstrom": 10.55, "positions_angstrom": {"Al": [[4.033, 0.265, 2.157], [2.48, 4.822, 9.698], [0.605, 6.034, 1.259], [10.286, 4.334, 9.295], [5.624, 6.829, 8.135], [0.501, 1.518, 9.567]], "Hf": [[8.697, 4.39, 6.038], [10.516, 2.49, 4.367], [7.698, 2.759, 8.723], [5.402, 10.119, 4.624], [8.444, 3.877, 2.226], [1.244, 9.713, 1.509], [3.165, 2.363, 5.028], [3.622, 7.788, 5.598], [5.157, 5.128, 3.147], [2.606, 2.874, 1.514], [3.165, 8.422, 9.762], [10.433, 9.373, 8.394], [8.436, 8.017, 6.207], [1.808, 5.207, 4.558], [2.539, 0.159, 6.982], [8.095, 10.334, 3.329], [5.66, 4.964, 0.073], [5.84, 8.308, 0.822], [0.484, 9.674, 4.564], [5.927, 10.063, 8.481], [6.567, 2.624, 4.58], [8.608, 0.811, 6.351], [8.568, 6.617, 9.145], [8.492, 7.074, 3.289], [3.156, 7.504, 2.405], [4.828, 4.152, 6.813], [3.944, 1.889, 9.174], [1.258, 6.667, 7.754], [8.802, 9.789, 0.619]], "N": [[1.713, 8.629, 8.325], [6.942, 3.255, 6.747], [3.688, 9.231, 1.111], [5.97, 1.597, 9.197], [7.055, 0.705, 4.963], [7.197, 3.557, 0.187], [3.811, 2.065, 7.11], [5.156, 8.222, 9.238], [4.318, 1.076, 3.917], [4.763, 6.59, 1.426], [1.573, 1.163, 5.314], [8.407, 3.461, 4.248], [5.041, 3.941, 4.81], [9.952, 9.507, 2.326], [9.915, 7.305, 7.597], [9.599, 0.642, 4.371]], "O": [[9.577, 5.772, 2.184], [2.067, 3.366, 3.521], [3.697, 10.422, 8.881], [9.85, 9.707, 6.476], [7.7, 8.381, 1.787], [5.887, 10.26, 2.344], [3.696, 6.233, 4.089], [3.94, 3.892, 9.774], [9.851, 2.753, 9.761], [2.021, 2.153, 10.164], [4.669, 6.446, 6.704], [0.081, 4.546, 5.192], [6.565, 2.818, 2.553], [10.2, 2.962, 2.384], [7.081, 5.576, 2.766], [4.318, 1.575, 0.907], [2.177, 0.887, 2.039], [7.38, 8.673, 4.393], [8.562, 0.969, 8.419], [1.564, 7.704, 0.763], [2.873, 4.267, 6.025], [1.581, 6.179, 2.771], [0.094, 10.491, 10.368], [6.819, 9.985, 10.367], [4.584, 9.517, 6.452], [1.871, 8.951, 3.246], [4.399, 8.509, 3.882], [2.113, 9.185, 5.762], [1.228, 4.632, 8.449], [7.276, 7.051, 7.623], [7.327, 9.611, 7.125], [2.882, 6.438, 9.192], [4.299, 4.018, 1.772], [8.844, 4.658, 8.273], [6.964, 6.603, 10.414], [8.142, 6.202, 5.206], [9.885, 7.946, 4.593], [10.159, 5.83, 10.237], [1.658, 4.604, 0.684], [0.916, 0.682, 8.081], [9.114, 8.482, 9.712], [9.656, 2.53, 6.401], [8.206, 0.934, 1.559], [1.879, 6.727, 5.917], [5.698, 5.115, 8.597]], "Zr": [[6.401, 1.596, 0.828]]}}, "structure_relaxed_by_dft": {"cubic_cell_side_angstrom": 10.552, "positions_angstrom": {"Al": [[4.029, 0.263, 2.186], [2.495, 4.819, 9.689], [0.61, 6.032, 1.252], [10.29, 4.343, 9.281], [5.645, 6.842, 8.112], [0.518, 1.522, 9.536]], "Hf": [[8.698, 4.39, 6.04], [10.508, 2.474, 4.372], [7.726, 2.759, 8.729], [5.417, 10.081, 4.638], [8.461, 3.884, 2.22], [1.27, 9.719, 1.483], [3.162, 2.338, 5.061], [3.615, 7.764, 5.584], [5.142, 5.072, 3.144], [2.539, 2.877, 1.548], [3.2, 8.425, 9.754], [10.428, 9.374, 8.383], [8.432, 8.014, 6.188], [1.807, 5.191, 4.568], [2.552, 0.095, 6.996], [8.111, 10.297, 3.314], [5.68, 5.009, 0.075], [5.862, 8.344, 0.852], [0.513, 9.692, 4.552], [5.952, 10.087, 8.498], [6.553, 2.606, 4.576], [8.608, 0.802, 6.344], [8.569, 6.64, 9.158], [8.449, 7.044, 3.28], [3.15, 7.48, 2.396], [4.825, 4.141, 6.849], [3.934, 1.887, 9.195], [1.269, 6.674, 7.766], [8.826, 9.882, 0.581]], "N": [[1.745, 8.653, 8.303], [6.934, 3.225, 6.751], [3.693, 9.236, 1.107], [5.974, 1.639, 9.23], [7.081, 0.683, 4.935], [7.214, 3.59, 0.19], [3.836, 2.028, 7.116], [5.194, 8.233, 9.23], [4.356, 1.076, 3.947], [4.79, 6.6, 1.428], [1.574, 1.113, 5.314], [8.41, 3.431, 4.231], [5.024, 3.934, 4.83], [9.985, 9.627, 2.295], [9.927, 7.323, 7.603], [9.599, 0.635, 4.401]], "O": [[9.581, 5.767, 2.179], [2.054, 3.345, 3.564], [3.722, 10.421, 8.894], [9.837, 9.697, 6.474], [7.761, 8.456, 1.812], [5.873, 10.233, 2.357], [3.688, 6.206, 4.079], [3.965, 3.9, 9.725], [9.853, 2.748, 9.717], [2.019, 2.153, 10.173], [4.658, 6.443, 6.708], [0.07, 4.539, 5.21], [6.485, 2.926, 2.556], [10.24, 2.969, 2.377], [7.07, 5.577, 2.755], [4.299, 1.584, 0.933], [2.183, 0.884, 2.076], [7.324, 8.641, 4.389], [8.536, 0.903, 8.464], [1.558, 7.682, 0.77], [2.877, 4.253, 6.045], [1.579, 6.145, 2.77], [0.121, 10.504, 10.343], [6.818, 10.007, 10.378], [4.564, 9.494, 6.453], [1.863, 8.929, 3.221], [4.388, 8.494, 3.869], [2.111, 9.156, 5.745], [1.236, 4.644, 8.447], [7.302, 7.026, 7.604], [7.302, 9.6, 7.094], [2.892, 6.445, 9.206], [4.202, 4.034, 1.764], [8.85, 4.671, 8.258], [6.981, 6.648, 10.439], [8.15, 6.186, 5.194], [9.84, 7.988, 4.537], [10.154, 5.832, 10.233], [1.641, 4.596, 0.663], [0.921, 0.675, 8.059], [9.12, 8.496, 9.733], [9.641, 2.526, 6.431], [8.148, 0.979, 1.602], [1.868, 6.716, 5.916], [5.734, 5.143, 8.61]], "Zr": [[6.363, 1.651, 0.853]]}}, "run_times": ["melt and quench on the learned potential PET-MAD-S 1.6 (with VASP's single points, to correct its pressure), 6 runs (97 to 105 atoms): 4,575 to 6,241 s each on 4 vCPUs (AMD EPYC, Intel Xeon).", "r²SCAN+rVV10 relaxation in VASP, 6 runs (97 to 105 atoms): 394 to 1,379 s each on 16 vCPUs (AMD EPYC).", "r²SCAN response to a field in VASP, 4 runs (100 to 105 atoms): 947 to 1,639 s each on 16 vCPUs (AMD EPYC, Intel Xeon).", "r²SCAN+rVV10 force constants in VASP, 4 runs (100 to 105 atoms): 571 to 1,027 s each on 16 vCPUs (AMD EPYC, Intel Xeon).", "r²SCAN+rVV10 elastic constants in VASP, 6 runs (97 to 105 atoms): 842 to 1,601 s each on 16 vCPUs (AMD EPYC, Intel Xeon).", "HSE06 levels in VASP, 4 runs (100 to 105 atoms): 171 to 291 s each on 16 vCPUs (AMD EPYC, Intel Xeon).", "r²SCAN optical spectrum in VASP, 4 runs (100 to 105 atoms): 540 to 901 s each on 16 vCPUs (AMD EPYC)."]}